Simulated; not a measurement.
{"formula": "Ba6Ga2I3Br", "space_group": "C2/m", "property": "relaxed structure and formation energy", "method": {"name": "r²SCAN+rVV10", "program": "dft", "known_error": "On compounds with a large volume per atom in our tests, it missed measured formation enthalpies by 0.06 eV per atom and volumes by 1.7% on average. Its competing phases and elements may have used any of our builds. Put on one zero, their energies agreed within 0.13 meV per atom in nine of ten, but about one magnetic run in fifty ended in another state."}, "notes": ["A learned potential took the relaxation's first steps, and DFT finished it. No distortion of lower symmetry was looked for, except any that an order of spins or orbitals brings, so the crystal may be unstable against one.", "The values with spin–orbit coupling rest on a further run, with no atom moved and the spins started along c. All the others leave it out.", "The hull is built from a list of measured and predicted phases of these elements, in the same method. Most of those were relaxed by a learned potential and then loosely by DFT, which in a few left the potential's cell as it was.", "The states at the Fermi level are averaged over about 0.1 eV.", "A label such as Ba1 counts that element's sites, in the structure's order.", "Our list of phases has no other structure of this formula, so none was compared.", "Without a U, r²SCAN+rVV10 can turn an insulating oxide or halide with moments into a metal.", "r²SCAN+rVV10 can give a metal moments that are too large, or that the real one lacks, and can choose the wrong order."], "caution": "Some of these results are doubtful; see the notes after them.", "structure": {"cell": {"a": 8.376, "b": 14.443, "c": 8.842, "beta": 108.26}, "sites": [["Ba", "4i", 0.2268, 0, 0.2164], ["Ba", "8j", 0.2458, 0.328, 0.2228], ["Ga", "4g", 0, 0.1689, 0], ["I", "2c", 0, 0, 0.5], ["I", "4h", 0, 0.3402, 0.5], ["Br", "2b", 0, 0.5, 0]], "relaxed_in": "r²SCAN+rVV10", "before_relaxation": {"source": "a calculated one from the Alexandria database", "space_group": "C2/m", "cell": {"a": 8.517, "b": 14.756, "c": 8.983, "beta": 108.26}, "sites": [["Ba", "4i", 0.2228, 0, 0.2139], ["Ba", "8j", 0.247, 0.3257, 0.2182], ["Ga", "4g", 0, 0.1679, 0], ["I", "2c", 0, 0, 0.5], ["I", "4h", 0, 0.3406, 0.5], ["Br", "2b", 0, 0.5, 0]]}}, "values": {"formation_energy_eV_per_atom": -1.281, "energy_above_hull_meV_per_atom": 38, "cohesive_energy_eV_per_atom": 3.39, "band_gap_eV": 0.0, "states_at_fermi_level_per_eV_per_atom": 0.39, "unenhanced_sommerfeld_coefficient_mJ_per_K2_per_mol_of_atoms": 0.93, "density_g_per_cm3": 4.66, "volume_Å3_per_atom": 42.33, "magnetic_order": "ferrimagnetic", "kind_of_order_is_decided_in_this_method": false, "net_moment_μB_per_formula_unit": 0.18, "formation_energy_with_spin_orbit_eV_per_atom": -1.274, "band_gap_with_spin_orbit_eV": 0.0, "states_at_fermi_level_with_spin_orbit_per_eV_per_atom": 0.39, "dimensions_of_bonding": 3, "is_polar": false, "nearest_neighbours_Å": {"Ba–Ga": 3.3, "Ba–Br": 3.41, "Ba–I": 3.59}, "neighbours": {"Ba1": "2 Ga at 3.31 Å, 1 Br at 3.41 Å and 3 I (1 at 3.59 and 2 at 3.64 Å)", "Ba2": "2 Ga at 3.30 and 3.32 Å, 1 Br at 3.43 Å and 3 I (1 at 3.63 and 2 at 3.67 Å)", "Ga": "6 Ba (2 at 3.30, 2 at 3.31 and 2 at 3.32 Å) [octahedron, angles 85 to 92°]", "I1": "6 Ba (2 at 3.59 and 4 at 3.67 Å) [IBa₆ octahedron, angles 82 to 98°]", "I2": "6 Ba (2 at 3.63, 2 at 3.64 and 2 at 3.67 Å) [IBa₆ octahedron, angles 81 to 101°]", "Br": "6 Ba (2 at 3.41 and 4 at 3.43 Å) [BrBa₆ octahedron, angles 86 to 94°]"}, "lowest_mixture_of_other_formulas": [{"formula": "Ba6GaI5", "space_group": "C2/m", "share_of_atoms": 0.6, "formation_energy_eV_per_atom": -1.452, "structure_is_from": "Alexandria"}, {"formula": "Ba2Ga2Br", "space_group": "R-3m", "share_of_atoms": 0.274, "formation_energy_eV_per_atom": -1.206, "structure_is_from": "Alexandria"}, {"formula": "Ba5GaBr4", "space_group": "I4/m", "share_of_atoms": 0.071, "formation_energy_eV_per_atom": -1.648, "structure_is_from": "Alexandria"}, {"formula": "Ba", "share_of_atoms": 0.055}], "energy_above_that_mixture_meV_per_atom": 38}, "notes_on_the_results": {"notes": ["Another order lies about as low in the rougher runs, and the net moment is small, so the kind of order isn't decided.", "Through its 3 I and 1 Br, each Ba shares edges with 5 Ba, and corners with 10 Ba (Ba–Br/I–Ba 81 to 180°). That count leaves out Ga.", "The formation energy is relative to bcc Ba, α-Ga, solid I₂ and solid Br₂.", "In its magnetic order, a distortion strains the crystal by up to 0.2% and shifts atoms by up to 0.05 Å, which is averaged out in the structure that is given."]}, "run_times": {"relaxation_and_ground_state": ["The learned potential PET-MAD, first guess at the structure, which DFT may not use (12 atoms): 13 s on 4 vCPUs (AMD EPYC).", "r²SCAN+rVV10 single point (12 atoms, 3×3×3 k-mesh, spin-polarised): 41 s on 4 vCPUs (Intel Xeon).", "r²SCAN+rVV10 single point, 15 runs (light settings): from 12 s (12 atoms, 100 k-points) to 2.6 min (12 atoms, 100 k-points, spin-polarised) on 16 vCPUs, summing to 15 min.", "r²SCAN+rVV10 relaxation, 6 runs (spin-polarised): from 47 s (12 atoms, 192 k-points, 2 steps) to 7.4 min (24 atoms, 96 k-points, 10 steps) on 16 vCPUs (Intel Xeon), summing to 21 min.", "r²SCAN+rVV10 single point with band energies (24 atoms, 96 k-points, bands at 148 k-points, spin-polarised): 12 min on 16 vCPUs (Intel Xeon).", "r²SCAN+rVV10 single point with density of states (24 atoms, 18 k-points, 144-point k-mesh for the density of states, spin-polarised): 3.7 min on 16 vCPUs (Intel Xeon).", "r²SCAN+rVV10+SOC single point with density of states (24 atoms, 18 k-points, 144-point k-mesh for the density of states): 4.3 min on 16 vCPUs (Intel Xeon).", "Together these used 15 vCPU-hours."]}}